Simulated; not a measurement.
{"formula": "RbNaMo3O10", "space_group": "Pnma", "property": "refractive index and optical absorption", "method": {"name": "r²SCAN by independent particles, moved to HSE06's gap, without excitons, local fields, phonons or spin–orbit coupling", "program": "dft", "known_error": "In our tests on 54 crystals with direct gaps over 1.2 eV, it missed the refractive index measured below the gap by 3% on average, while Abbe numbers were about a quarter too high, and absorption near the edge was often only half the measured."}, "notes": ["The onsets share the error of HSE06's gap. In our tests on 35 oxides of early transition metals to which it gave over 4 eV, HSE06's gap was always wider than the measured one, mostly an edge of absorption, by 1.0 eV on average.", "Coordinates of k are in the reciprocal axes of the conventional cell.", "The remaining notes are on the crystal's structure and ground state.", "In a wide-gap oxide of Ti, V, Nb, Ta, Mo or W, the gap in r²SCAN is typically 0 to 15% below the measured edge of absorption, by our tests."], "structure": {"cell": {"a": 7.571, "b": 7.573, "c": 15.633}, "sites": [["Rb", "4c", 0.1447, 0.25, 0.1501], ["Na", "4c", 0.0638, 0.25, 0.773], ["Mo", "4c", 0.2449, 0.25, 0.5549], ["Mo", "8d", 0.1129, 0.5012, 0.3983], ["O", "4c", 0.1154, 0.25, 0.4263], ["O", "4c", 0.2836, 0.25, 0.6649], ["O", "4c", 0.4468, 0.25, 0.5078], ["O", "4c", 0.4402, 0.25, 0.9129], ["O", "8d", -0.0013, 0.033, 0.3043], ["O", "8d", 0.1607, 0.0145, 0.5346], ["O", "8d", 0.1729, 0.0292, 0.8669]], "relaxed_in": "r²SCAN", "starting_structure": "a calculated one from the Materials Project"}, "values": {"refractive_index_at_long_wavelengths": 2.02, "electronic_permittivity": 4.07, "refractive_index_at_589_nm": 2.08, "refractive_index_at_589_nm_by_polarisation": {"along a": 2.1, "along b": 2.07, "along c": 2.07}, "birefringence_at_long_wavelengths": 0.043, "birefringence_at_589_nm": 0.034, "abbe_number": 23, "onset_of_direct_absorption_at_1_per_μm_eV": 4.48, "onset_above_band_gap_eV": 0.18, "onset_of_direct_absorption_at_10_per_μm_eV": 4.65, "direct_absorption_at_589_nm_per_μm": 0, "efficiency_of_an_ideal_solar_cell_0.5_μm_thick_by_direct_absorption_percent": 0.0}, "ground_state": {"method": "r²SCAN", "program": "dft", "energy_above_hull_meV_per_atom": 4, "magnetic_order": "none"}, "notes_on_the_results": {"notes": ["Every transition is moved up by 1.11 eV, which makes the least direct gap 4.46 eV, as in HSE06. The band gap in HSE06 is 4.30 eV, and without phonons nothing is absorbed between the two.", "The transition across r²SCAN's least direct gap, at a point near k = (0.23, 0.44, 0), is weak: its Kane energy 2|p|²/m is 0.05 eV, as a mean over polarisations (0.02 along a, 0.11 along b and 0.01 along c). Several states lie at each end, and the Kane energy is summed over those at one end. The first transition at that point whose mean Kane energy is 1 eV or more lies 0.24 eV higher.", "The polarisations' onsets lie close together: their spread, from where one reaches 1 per μm to where all do, is 0.03 eV.", "Up to 11 eV, the mean ε₂, smoothed by 0.1 eV, has peaks of 8.6 at 6.5 eV and 5.7 at 9.8 eV."]}, "run_times": {"this_property": ["HSE06 single point with band energies (60 atoms, 8 k-points, bands at 6 k-points): 54 s on 32 vCPUs (AMD EPYC).", "r²SCAN single point with independent-particle optics (60 atoms, 18 k-points, 487 bands, k·p interpolation between the k-points): 1.8 min on 16 vCPUs (AMD EPYC).", "r²SCAN single point with independent-particle optics (60 atoms, 18 k-points, 1 k-point for the optics, 156 empty bands): 67 s on 16 vCPUs (AMD EPYC).", "Together these used 75 vCPU-minutes."]}}